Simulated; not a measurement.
{"formula": "Cu3Si", "space_group": "I4/mmm", "property": "phonon spectrum", "method": {"name": "harmonic phonons by finite displacements in r²SCAN", "program": "The DFT code for the forces and phonopy 4.13 for the interpolation, with our own scripts for the force constants and sums", "known_error": "In our tests on crystals that r²SCAN makes metals without moments, the entropy at 298 K was typically 2% from the measured one and at worst 13% too low (13 crystals), the highest optical frequency at Γ, without any longitudinal shift, typically 4% and at worst 14% (14), and the zone's boundary wasn't tested."}, "notes": ["The force constants are from frozen waves at 13 distinct wavevectors, on a superlattice that is at least 14 Å across.", "The electrons are smeared by 0.15 eV, which weakens any anomaly that comes from the Fermi surface.", "The sums over the modes are given whether or not the crystal survives to each temperature, and leave out anharmonicity, thermal expansion and the electrons' part.", "The k-points can move a metal's low modes far: in our tests a denser mesh raised one by half in one metal, and made a large imaginary one real in another.", "An instability that the Fermi surface causes between the calculated wavevectors could be missed, as could a weak one to a uniform strain.", "The Debye temperature is that of a Debye spectrum with the same mean frequency, and can lie far from the usual one, which rests on the sound waves.", "The dispersion's lines are in the reciprocal axes of the conventional cell, and run from Γ up to the wave that doubles the primitive cell. A point with * is interpolated, which is least sure for the lowest branches, and can make a real mode imaginary.", "Wavevectors q are in the reciprocal axes of the conventional cell."], "caution": "The crystal's structure or ground state is in some doubt; see the notes after the results.", "structure": {"cell": {"a": 3.599, "c": 14.343}, "sites": [["Cu", "4c", 0, 0.5, 0], ["Cu", "4d", 0, 0.5, 0.25], ["Cu", "4e", 0, 0, 0.1235], ["Si", "4e", 0, 0, 0.3733]], "relaxed_in": "r²SCAN", "starting_structure": "a calculated one from the Alexandria database"}, "values": {"has_imaginary_modes": false, "highest_frequency_cm-1": 299, "optical_frequencies_at_gamma_cm-1": [118, 118, 128, 128, 149, 149, 154, 154, 182, 193, 210, 210, 222, 225, 225, 272, 272, 274, 274, 281, 282], "frequencies_at_zone_boundary_cm-1": {"q = (0, 0, 1)": [70, 70, 73, 73, 113, 114, 138, 138, 143, 146, 159, 159, 200, 212, 212, 222, 222, 224, 249, 249, 274, 284, 284, 285], "q = (1/2, 1/2, 0)": [80, 91, 106, 112, 114, 116, 144, 145, 151, 153, 166, 167, 181, 182, 185, 206, 226, 263, 267, 288, 294, 294, 296, 299], "q = (1/2, 0, 1/2)": [88, 109, 117, 118, 125, 131, 140, 144, 146, 162, 166, 175, 182, 193, 214, 215, 222, 234, 241, 246, 264, 280, 281, 294]}, "dispersion_cm-1": {"(ζ, 0, 0)": {"ζ = 0": [0, 0, 0, 118, 118, 128, 128, 149, 149, 154, 154, 182, 193, 210, 210, 222, 225, 225, 272, 272, 274, 274, 281, 282], "ζ = 1/4*": [71, 71, 108, 108, 112, 130, 133, 136, 146, 159, 159, 186, 192, 199, 205, 220, 227, 228, 261, 262, 267, 272, 281, 292], "ζ = 1/2": [89, 106, 115, 117, 133, 135, 136, 138, 145, 163, 169, 174, 180, 192, 214, 215, 222, 234, 241, 246, 263, 276, 288, 291], "ζ = 3/4*": [71, 74, 89, 91, 122, 135, 142, 147, 148, 151, 169, 180, 184, 201, 211, 217, 221, 236, 245, 272, 275, 278, 280, 283], "ζ = 1": [70, 70, 73, 73, 113, 114, 138, 138, 143, 146, 159, 159, 200, 212, 212, 222, 222, 224, 249, 249, 274, 284, 284, 285]}, "(ζ, ζ, 0)": {"ζ = 0": [0, 0, 0, 118, 118, 128, 128, 149, 149, 154, 154, 182, 193, 210, 210, 222, 225, 225, 272, 272, 274, 274, 281, 282], "ζ = 1/8*": [37, 50, 91, 117, 117, 120, 123, 137, 154, 159, 159, 187, 193, 200, 205, 216, 226, 231, 266, 267, 275, 275, 278, 288], "ζ = 1/4": [73, 89, 105, 106, 106, 126, 129, 144, 153, 157, 172, 174, 182, 191, 191, 193, 239, 243, 260, 266, 274, 279, 280, 286], "ζ = 3/8*": [89, 93, 99, 102, 121, 129, 131, 142, 146, 150, 174, 176, 177, 180, 183, 213, 222, 259, 265, 283, 286, 288, 290, 292], "ζ = 1/2": [80, 91, 106, 112, 114, 116, 144, 145, 151, 153, 166, 167, 181, 182, 185, 206, 226, 263, 267, 288, 294, 294, 296, 299]}, "(0, 0, ζ)": {"ζ = 0": [0, 0, 0, 118, 118, 128, 128, 149, 149, 154, 154, 182, 193, 210, 210, 222, 225, 225, 272, 272, 274, 274, 281, 282], "ζ = 1/4*": [19, 19, 31, 112, 112, 132, 132, 148, 150, 155, 155, 173, 199, 210, 210, 222, 225, 225, 268, 268, 278, 278, 280, 283], "ζ = 1/2": [38, 38, 60, 100, 100, 136, 136, 147, 148, 157, 157, 157, 204, 211, 211, 222, 224, 224, 260, 260, 279, 281, 281, 284], "ζ = 3/4*": [55, 55, 87, 87, 88, 136, 138, 138, 145, 146, 158, 158, 202, 212, 212, 223, 223, 223, 253, 253, 275, 283, 283, 285], "ζ = 1": [70, 70, 73, 73, 113, 114, 138, 138, 143, 146, 159, 159, 200, 212, 212, 222, 222, 224, 249, 249, 274, 284, 284, 285]}}, "density_of_states": {"bin_width_cm-1": 20, "percent_of_modes": [0, 0, 1, 2, 7, 10, 9, 11, 11, 8, 7, 6, 5, 11, 11]}, "mean_frequency_cm-1": 186, "mean_frequency_by_element_cm-1": {"Cu": 163, "Si": 254}, "debye_temperature_of_the_mean_frequency_K": 356, "widest_gap_cm-1": 0, "zero_point_energy_meV_per_atom": 34.5, "vibrational_free_energy_meV_per_atom": {"50 K": 34, "100 K": 31, "200 K": 15, "298 K": -11, "600 K": -136, "1000 K": -359}, "vibrational_entropy_J_per_K_mol_atoms": {"50 K": 2.1, "100 K": 8.9, "200 K": 21.5, "298 K": 30.4, "600 K": 47.2, "1000 K": 59.8}, "isochoric_heat_capacity_J_per_K_mol_atoms": {"50 K": 5.4, "100 K": 14.4, "200 K": 21.3, "298 K": 23.2, "600 K": 24.5, "1000 K": 24.8}, "isochoric_specific_heat_at_298_K_J_per_g_K": 0.424, "mean_on_site_force_constant_N_per_m": {"Cu": 111, "Si": 110}, "rms_displacement_along_one_axis_at_298_K_Å": {"Cu": 0.083, "Si": 0.079}, "rms_displacement_along_one_axis_at_0_K_Å": {"Cu": 0.043, "Si": 0.051}, "rms_displacement_by_axis_at_298_K_Å": {"Cu": {"c": 0.083, "perpendicular to c": 0.083}, "Si": {"c": 0.079, "perpendicular to c": 0.078}}}, "ground_state": {"method": "r²SCAN", "program": "dft", "energy_above_hull_meV_per_atom": 36, "magnetic_order": "none"}, "notes_on_the_results": {"notes": ["The zone's boundary is listed only where a wave doubles the cell. The softest mode there has 91% of its kinetic energy on Cu, and moves the atoms mostly perpendicular to c. Cu moves furthest.", "The spectrum has no gap wider than 6 cm⁻¹.", "The remaining notes are on the crystal's structure and ground state.", "Another structure of this formula, one built by analogy in space group Pmmn, lies 24 meV per atom below the crystal."]}, "run_times": {"this_property": ["r²SCAN single point (8 atoms, 1,600 k-points): 29 s on 4 vCPUs (Intel Xeon).", "r²SCAN single point, 77 runs: from 25 s (8 atoms, 1,600 k-points) to 15 min (32 atoms, 400 k-points) on 16 vCPUs, summing to 7.3 h.", "phonopy, phonon spectrum and thermal properties from given force constants (8 atoms): 2 s on 4 vCPUs (AMD EPYC).", "phonopy, phonon density of states from given force constants (8 atoms): 2 s on 4 vCPUs (AMD EPYC).", "phonopy, phonon dispersion from given force constants (8 atoms): 1 s on 4 vCPUs (AMD EPYC).", "Together these used 117 vCPU-hours."]}}